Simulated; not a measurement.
{"formula": "BaAuPuS3", "space_group": "Cmcm", "property": "orbital make-up of the electronic states", "method": {"name": "r²SCAN, with Löwdin's projections of the states", "program": "our DFT code", "known_error": "In our tests on 61 crystals, our DFT code and VASP agreed within 0.05 eV on a centre and 1 point on a share nine times in ten, but another choice of orbitals often changes a share by 10 to 60% of itself, and typically moves a centre by 0.1 eV, or by 0.3 for an early metal's d and 0.7 for a metal's p."}, "notes": ["Our DFT code projects the states on free atoms' orbitals, made orthogonal by Löwdin's method, and our own script averages over energy, so counts and shares are approximate.", "A shell's centre is the mean energy of the middle 80% of its filled states, over all its element's atoms, and its marks are the means around their 10% and 90% points. Its count includes its share of the bonds, so a formally empty shell has one too.", "Energies are from the valence-band top, and states are counted down to −12 eV, or −17 for Ba 5p, Pu 6d and S 3p. A shell may have gaps between its marks, so its centre is a mean and needn't be a level. Weight in a distant band can pull a mark far out, and the centre too.", "In reality the 5f states of Pu are much changed by spin–orbit coupling and by correlation, which are left out, so their figures are only a rough guide.", "The shares of the highest filled and the lowest empty state are means over any states that are degenerate with them. Those within 0.3 eV can differ, since a flatter band nearby can outweigh that state.", "The rest of the states lies in shells that aren't named, such as most elements' outer s, or in no orbital, as between the atoms. Most metals' empty p shells aren't projected on, so their neighbours' counts and shares take in part of that weight.", "The empty d shell of Ba is projected on for the shares, and not for the counts.", "The d shells of Ba and Pu are wide enough to take in part of the neighbours' states, so their weight in the filled states can be too high.", "These states are calculated without spin–orbit coupling, which would split Au 5d and Ba 5p.", "The remaining notes are on the crystal's structure and ground state.", "A partly filled 5f shell has several states in r²SCAN, and a calculation can end in one that is up to 0.1 eV per atom above the lowest, with another gap and another ranking of the magnetic orders.", "r²SCAN puts the filled 5f levels of plutonium too high and the empty ones too low, so the real gap may be much wider than r²SCAN's.", "The ground state's two gaps alone don't show whether spin–orbit coupling has inverted the bands.", "r²SCAN can choose the wrong magnetic order, or give one to a crystal that really has none."], "caution": "The crystal's structure or ground state is in some doubt; see the notes after the results.", "values": {"filled_shells": {"Ba 5p": {"electrons_per_atom": 6.0, "centre_eV": -13.79, "lower_mark_eV": -14.5, "upper_mark_eV": -12.9}, "Au 5d": {"electrons_per_atom": 9.5, "centre_eV": -4.71, "lower_mark_eV": -5.8, "upper_mark_eV": -2.1}, "Pu 6d": {"electrons_per_atom": 2.2, "centre_eV": null, "lower_mark_eV": null, "upper_mark_eV": -2.2}, "Pu 5f": {"electrons_per_atom": 5.4, "centre_eV": -0.95, "lower_mark_eV": -2.3, "upper_mark_eV": -0.4}, "S 3p": {"electrons_per_atom": 4.8, "centre_eV": -3.52, "lower_mark_eV": -5.8, "upper_mark_eV": -1.8}}, "shares_within_0.3_eV_of_the_valence_band_top_percent": {"Pu 5f": 78, "S 3p": 15, "Au 5d": 3, "Pu 6d": 1, "Ba 5d": 1, "the rest": 2}, "shares_within_0.3_eV_of_the_conduction_band_bottom_percent": {"Pu 5f": 83, "S 3p": 8, "Ba 5d": 4, "Pu 6d": 3, "Au 5d": 1, "the rest": 3}, "shares_of_the_highest_filled_state_percent": {"Pu 5f": 60, "S 3p": 30, "Au 5d": 6, "Ba 5d": 1, "the rest": 3}, "shares_of_the_lowest_empty_state_percent": {"Pu 5f": 91, "S 3p": 4, "Ba 5d": 2, "Au 5d": 1, "the rest": 3}, "other_spins_edge_below_the_valence_band_top_eV": 1.26, "other_spins_edge_above_the_conduction_band_bottom_eV": 0.61, "top_and_bottom_have_opposite_spins": false}, "structure": {"cell": {"a": 4.158, "b": 13.761, "c": 10.475}, "sites": [["Ba", "4c", 0, 0.2537, 0.25], ["Au", "4c", 0, 0.539, 0.25], ["Pu", "4a", 0, 0, 0], ["S", "4c", 0, 0.9233, 0.25], ["S", "8f", 0, 0.3638, 0.5527]], "relaxed_in": "r²SCAN", "starting_structure": "a calculated one from the Alexandria database"}, "ground_state": {"method": "r²SCAN", "program": "our DFT code", "energy_above_hull_meV_per_atom": 40, "magnetic_order": "ferromagnetic", "kind_of_order_is_decided_in_this_method": false}, "notes_on_the_results": {"notes": ["Part of Pu 6d lies far down, among the s bands, which pull its lower mark down to −13.6 eV, and can pull its centre too, which comes out at −5.54 eV, so neither is given as a value.", "The highest energy at which Ba 5p holds most of the states is −13.59 eV, with no empty range between that and the next filled states.", "The remaining notes are on the crystal's structure and ground state.", "The ground state's moments on plutonium are the spins alone, without the orbital moments that spin–orbit coupling brings. The real moments on plutonium, and their order, may be quite different, or they may vanish.", "The magnetic order is undecided, since the lowest states are too close to rank with confidence.", "The magnetic order is in doubt, since the runs that ranked the orders may have filled the orbitals differently."]}, "run_times": {"this_property": ["Our DFT code, r²SCAN single point with density of states, 2 runs (12 atoms, 192 k-points, 1,176-point k-mesh for the density of states, spin-polarised): 2.8 to 3.1 min each on 16 vCPUs (Intel Xeon).", "Of these, the runs added for the analysis of the shells (methods run: r²SCAN) used 50 vCPU-minutes.", "Of these, the runs added for the analysis of the band edges (methods run: r²SCAN) used 45 vCPU-minutes.", "A calculation may also rest on runs that weren't added for it."]}}